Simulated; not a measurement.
{"formula": "Sr2ZnP2", "space_group": "Ibam", "property": "point defect", "of": {"defect": "Zn on Sr's site"}, "method": {"name": "r²SCAN+rVV10 supercell at one k-point, searched from several starting structures in PBEsol, corrected for its size, and set against HSE06's band edges", "program": "VASP 6.6.1, with our DFT code for the band edges and the permittivity, and pydefect 0.10.1 for the correction"}, "notes": ["Charges from +2 to −2 were calculated, in a supercell of 50 atoms whose images lie 11.6 Å apart. There, at one mean-value k-point, away from Γ, VASP relaxed 19 defect structures with PBEsol, and then, with r²SCAN+rVV10, the best at each charge that the defect held. A relaxation stops, often at its first step in the second functional, once it is predicted to gain under 4 meV more in the first or 8 meV in the second, and that gain is counted. One that runs out of steps may have up to 50 meV left. The size correction (after Kumagai and Oba) uses a static permittivity of 14 to 21 by axis.", "An electron that might trap itself beside it wasn't sought. Only the nearest neighbours are listed, so longer bonds may be left out."], "caution": "Some of these results are doubtful; see the notes after them.", "values": {"host_band_gap_eV": 1.4, "stable_charges": [0, -2], "further_charges_may_be_stable": true, "transition_levels": [{"charges": "0/-2", "above_valence_band_eV": 0.89, "below_conduction_band_eV": 0.51}], "formation_energy_with_fermi_level_at_valence_band_top_eV": {"0": 1.6, "-1": 2.52, "-2": 3.38}, "formation_energy_with_fermi_level_in_mid_gap_eV": 1.6, "growth_for_these_energies": {"favours_the_defect": "most", "chemical_potentials_from_elements_at_0_K_eV": {"Zn": -0.11, "Sr": -1.55}, "in_equilibrium_with": ["solid SrZn₂P₂ from the Materials Project"]}, "opposite_growth": {"chemical_potentials_from_elements_at_0_K_eV": {"Zn": -0.17, "Sr": -0.9}, "in_equilibrium_with": ["solid Sr₃P₂ from the Materials Project"], "adds_to_formation_energy_eV": 0.69}, "capture_of_a_carrier": {"charge_before": -2, "captures": "hole", "zero_phonon_line_eV": 0.86, "relaxation_energy_eV": 0.31, "mean_phonon_energy_meV": 23, "huang_rhys_factor": 13.3, "classical_barrier_to_nonradiative_capture_eV": 0.24, "emission_peak_if_radiative_eV": 0.55, "emission_width_at_300_K_eV": 0.31}}, "structure": {"cell": {"a": 6.443, "b": 12.456, "c": 6.173}, "sites": [["Sr", "8j", 0.1912, 0.3594, 0], ["Zn", "4a", 0, 0, 0.25], ["P", "8j", 0.2089, 0.1109, 0]], "relaxed_in": "r²SCAN+rVV10", "starting_structure": "a calculated one from the Open Quantum Materials Database"}, "ground_state": {"method": "r²SCAN+rVV10", "program": "our DFT code", "energy_above_hull_meV_per_atom": 0, "magnetic_order": "none"}, "notes_on_the_results": {"notes": ["Aligned by the mean electrostatic potential, HSE06's valence-band top lies 0.27 eV below r²SCAN+rVV10's, and its conduction-band bottom 0.14 eV above r²SCAN+rVV10's, whose gap is 0.99 eV with the supercell's settings. Unless it is said below, a deep level stays put while those edges move, so its depth changes by that edge's shift.", "The level (0/−2) takes more than one electron at once, but there the charge −1 lies 0.03 eV higher, so near that a negative U isn't shown.", "At a charge of 0, it has 3 P at 2.44 to 2.56 Å and 4 Sr at 3.14 to 4.08 Å, where Sr had 2 Zn at 3.07 Å, 6 P at 3.10 to 3.36 Å and 6 Sr at 3.95 to 4.22 Å (of which 2 Sr are now 4.49 to 4.60 Å away, 2 Zn are now 3.39 to 3.43 Å away and 3 P are now 4.09 to 4.37 Å away), and lies 1.2 Å off the site, and one Zn atom has moved 0.9 Å towards the defect's site. At a charge of −2, it has 2 P at 2.49 to 2.65 Å, 2 Zn at 2.53 Å and 6 Sr at 3.45 to 4.33 Å, where Sr had 2 Zn at 3.07 Å, 6 P at 3.10 to 3.36 Å and 6 Sr at 3.95 to 4.22 Å (of which 4 P are now 3.70 to 4.02 Å away), and lies 0.9 Å off the site, and 2 Zn atoms have moved 1.3 Å towards the defect's site.", "At a charge of −2 the defect can capture a hole from the valence-band top, which frees 0.86 eV. The atoms then move, by 2.5 amu^½ Å in mass-weighted distance, and give 0.31 eV to phonons, so the emission peaks at 0.55 eV. Of that relaxation, 0.10 eV is the correction for the cell's size, mostly for the ions' polarisation beyond it. The motion and its forces are only those within the cell. By the forces that set off that motion, the phonons' mean energy is 23 meV, and so the Huang–Rhys factor is 13. That makes the band 0.20 eV wide at half its height in the cold, and 0.31 eV at 300 K. The two states' parabolas cross 0.24 eV up, which is the classical barrier to capture without light. Any error in HSE06's gap passes into these energies. This capture is at the level (−1/−2), 0.86 eV above the valence-band top and 0.54 eV below the conduction-band bottom. That isn't among the levels above, since the state at a charge of −1 misses being stable by 0.03 eV where it comes nearest. In that state, with one unpaired electron and 43% of the atoms' spin on three Zn, it has 2 P at 2.44 to 2.47 Å, 2 Zn at 2.73 Å and 5 Sr at 3.42 to 4.06 Å, where Sr had 2 Zn at 3.07 Å, 6 P at 3.10 to 3.36 Å and 6 Sr at 3.95 to 4.22 Å (of which 1 Sr is now 4.43 Å away and 4 P are now 3.70 to 4.07 Å away), and lies 0.9 Å off the site, and 2 Zn atoms have moved 1.2 Å towards the defect's site. Stiff modes rule the phonons' mean energy, so the Huang–Rhys factor is a lower bound. In our tests in GaN, this method's emission peaks were 0.15 to 0.9 eV too low.", "With the Fermi level at the valence-band top, the formation energy is 2.63 eV at a charge of +2. By these runs that charge is never stable, and in a larger cell the defect may not keep it.", "The remaining notes are on the crystal's structure and ground state.", "At its size, the gap in r²SCAN+rVV10 is typically 20 to 40% too narrow, by our tests, and can be under half the real one."], "on_the_method": {"known_error": "This sort of defect wasn't checked systematically, but donors' levels deeper than 0.1 eV were 0.4 eV from measured ones on average, and anion vacancies' 0.6 eV; formation energies were 0.5 eV off for Schottky and Frenkel pairs, nearly all in halides, and a like calculation of neutral oxygen vacancies was 0.8 eV off."}}, "run_times": {"this_property": ["Our DFT code, r²SCAN single point, 2 runs (10 atoms): 10 s (36 k-points) and 14 s (147 k-points) on 4 vCPUs (AMD EPYC).", "Our DFT code, r²SCAN single point with band energies, 2 runs (10 atoms, 36 k-points): 8 s (bands at 8 k-points) and 21 s (bands at 63 k-points) on 4 vCPUs (AMD EPYC).", "Our DFT code, HSE06 single point with band energies (10 atoms, 75 k-points, bands at 1 k-point): 2.1 min on 16 vCPUs (Intel Xeon).", "Our DFT code, r²SCAN single point with band energies (10 atoms, 75 k-points, bands at 4 k-points): 10 s on 4 vCPUs (Intel Xeon).", "Our DFT code, r²SCAN DFPT Γ-point phonons, permittivity and Born charges with their ground state (10 atoms, 96 k-points, further k-points of its own for the field's response): 40 s on 16 vCPUs (Intel Xeon).", "pydefect, finite-size charge corrections, 21 runs: 1 s each on 4 vCPUs (AMD EPYC), summing to 21 s.", "Its runs, timed or not, include those on the perfect crystal, and any on an element, but not those behind its hull of competing phases."]}}